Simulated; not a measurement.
{"formula": "MnPd5Pt6", "space_group": "Immm", "property": "magnetic moments under pressure", "method": {"name": "r²SCAN, from cells of slightly less and more volume with the shape and atoms relaxed, at 0 K", "program": "dft", "known_error": "In our tests of r²SCAN on three strongly magnetic metals, the net moment's fall with pressure was within 12% of the measured one in two of them, but three times too small in YFe₂, and in 29 crystals whose d ln m/d ln V was 1 or more, another meta-GGA found no magnetic order in half, and typically differed by a factor of two in the rest."}, "notes": ["The values leave out spin–orbit coupling.", "The remaining notes are on the crystal's structure and ground state.", "r²SCAN can give a metal moments that are too large, or that the real one lacks, and can choose the wrong order."], "structure": {"cell": {"a": 3.898, "b": 7.896, "c": 11.718}, "sites": [["Mn", "2a", 0, 0, 0], ["Pd", "2d", 0.5, 0, 0.5], ["Pd", "4i", 0, 0, 0.335], ["Pd", "4j", 0.5, 0, 0.1638], ["Pt", "4h", 0, 0.2539, 0.5], ["Pt", "8l", 0, 0.248, 0.1659]], "relaxed_in": "r²SCAN", "starting_structure": "a calculated one from the Alexandria database"}, "values": {"log_moment_slope_with_log_volume": 0.85, "hydrostatic_bulk_modulus_GPa": 217}, "ground_state": {"method": "r²SCAN", "program": "dft", "energy_above_hull_meV_per_atom": 16, "magnetic_order": "antiferromagnetic"}, "notes_on_the_results": {"notes": ["With 2% less and more volume (steps of 0.02 in ln V), and the shape and atoms relaxed, in the same magnetic order, the pressure changes by +4.58 and −4.11 GPa, which is a bulk modulus of 217 GPa. Each 1% of volume changes a by 0.31%, b by 0.39% and c by 0.30%.", "The integral of the spin density's size, which is 0.49 μB per atom, changes by −1.66% when squeezed and by +1.73% when stretched, so d ln m/d ln V is 0.85."]}, "run_times": {"this_property": ["r²SCAN relaxation in a fixed cell, 6 runs (24 atoms, 270 k-points, spin-polarised): from 56 s to 2.7 min (both of those: 3 steps) on 16 vCPUs, summing to 9.7 min."]}}